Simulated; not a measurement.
{"what": "The passage of one Pb atom through monolayer 1T-TiS₂ with two S vacancies, one in each face and as close as they can be.", "series": ["Metals through monolayer 1T-TiS₂ with two S vacancies, one in each face and as close as they can be (the metal changes)", "Pb through openings in monolayer 1T-TiS₂ (the opening changes)", "Pb through sheets with two chalcogen vacancies, one in each face and as close as they can be (the sheet changes)"], "method": "Plane-wave PAW DFT in our DFT code, with a smooth cutoff about 360 eV, Gaussian smearing of 0.05 eV, a dipole correction and a search for lower electronic states at each minimum and top. Structures, and every value that names no other method, are from r²SCAN+rVV10 on a shifted 2×2 k-mesh, at its own lattice constant. The values of HSE06+rVV10, rev-vdW-DF2, RPBE are single points at those structures, and not their own minima or saddles. HSE06's rVV10 has our DFT code's own fitted damping. RPBE has no dispersion. Each value under energies includes the change that r²SCAN+rVV10 gave on a shifted 4×4 k-mesh. The periodic cell is neutral, with one guest, and the sheet free-standing, with no substrate, metal film or field. Energies are static, with no zero-point or thermal terms, and with collinear spin and no spin–orbit coupling.", "search": "The learned potential PET-MAD-S 1.6 proposed the structures: it dropped the atom on up to ten spots of each face (or of one, where they're alike) and put it at 16 random places in the sheet, all within 3.2 Å of the defect's middle, and relaxed 4 ways through, of which 2 had their minima relaxed in DFT. The minima and tops given here were then relaxed in r²SCAN+rVV10, with every atom free and the cell fixed, the tops by a climbing elastic band. The atom was also dropped into the widest channel in r²SCAN+rVV10 itself. The path is the lowest over all those hops, which may be joined through copies by symmetry. Hops that looked far lower than the highest weren't climbed. No path was tried on which the atom stays behind in place of one of the sheet's, so a lower route may exist. The landings and the path were chosen on the coarser k-mesh. In choosing the deepest minimum, one more within 0.15 eV of the lowest was also compared on the finer one.", "lab_check": "The barriers are unchecked, as we found no measured one for a metal's passage through a known opening. Against related measurements, mostly on supported sheets or bulk crystals, r²SCAN+rVV10 missed two of our marks. Taking a top under the free atom's energy plus 0.3 eV as passable, it gave 4 of 5 reported outcomes (3 of them inferred with DFT's help), but not the only one that was blocked, Au at bilayer silica. For K on graphene it gave a binding 46% (0.46 eV) stronger, and a height just over 7% lower, than those on graphite, against marks of 25% and 7%. It met our marks on 6 bond lengths in graphene's holes (1.2% off on average; 4 are EXAFS fits of N-doped carbon powders) and on adatoms' sites and magnetism (5 of 6 right, but not Co's site).", "known_errors": "The search can miss a lower path or minimum. A second one, with other random starts and twice the effort, moved 5 of 58 random cases' barriers by over 0.1 eV: one down by 0.4 eV (53%), and four up by 8 to 14%. Another learned potential led DFT to a barrier over 0.1 eV lower in 2 of 27 (by 4 to 5%), and to such a deeper minimum in 1 of 28 (by 7% of its binding). Cells about twice as large moved 10 barriers by 0.05 eV on average (1.5% of their mean, but 45% of the smallest), and their binding energies by up to 7%, though the cases that depend most on the k-mesh weren't among them. In 4 cases VASP, on the same structures, differed by up to 0.02 eV in the barrier (at most 8%) and up to 0.13 eV in the binding energy (29% of that one).", "definitions": "A minimum counts if the guest has pulled none of the sheet's atoms from its place and lies within 4.0 Å of the defect's axis, or else only where no other was found. A landing is the lowest such one that an atom dropped from that side relaxed into, which can lie within the sheet, or at which the proposed paths stopped at over 1.9 Å from the middle on that side, if the way from there has the same top. A barrier is the path's top over that landing, so it leaves out the energy to get away again afterwards. The binding energy is the free atom's and the empty sheet's, less that of the deepest minimum that counts, which needn't lie on the path. A height is over the sheet's middle plane, as that lies about the atom. The solid metal is fcc Pb.", "empty_sheet": {"cell": "Ti16S30", "unstrained_lattice_constant_A": 3.411, "faces_are_alike": true, "widest_straight_channel_radius_to_the_nuclei_A": 2.22, "cell_moment_muB": {"r²SCAN+rVV10": 4.0, "HSE06+rVV10": 4.0, "rev-vdW-DF2": 3.29, "RPBE": 3.78}, "work_function_of_the_upper_face_eV": 5.61, "about": "This is the lowest form that was found from starts near the plain cut. One whose atoms have hopped to other sites could be lower.", "largest_move_as_the_opening_relaxed_A": 0.51}, "free_atom_moment_muB": {"r²SCAN+rVV10": 2.0, "HSE06+rVV10": 2.0, "rev-vdW-DF2": 2.0, "RPBE": 2.0}, "energies": {"barrier_from_above_eV": {"r²SCAN+rVV10": 1.59, "HSE06+rVV10": 1.56, "rev-vdW-DF2": 1.4, "RPBE": 1.58}, "binding_energy_eV": {"r²SCAN+rVV10": 2.97, "HSE06+rVV10": 3.03, "rev-vdW-DF2": 3.04, "RPBE": 2.31}, "top_over_the_free_atom_eV": {"r²SCAN+rVV10": -1.38, "HSE06+rVV10": -1.47, "rev-vdW-DF2": -1.64, "RPBE": -0.73}, "deepest_minimum_over_the_solid_metal_eV": {"r²SCAN+rVV10": 0.13}, "top_over_the_solid_metal_eV": {"r²SCAN+rVV10": 1.72}, "deepest_minimum_over_an_adatom_on_the_perfect_sheet_eV": {"r²SCAN+rVV10": 0.32, "HSE06+rVV10": -0.02, "rev-vdW-DF2": 0.36, "RPBE": 0.45}, "top_over_an_adatom_on_the_perfect_sheet_eV": {"r²SCAN+rVV10": 1.91, "HSE06+rVV10": 1.54, "rev-vdW-DF2": 1.76, "RPBE": 2.03}}, "agreement": {"barrier_from_above": "The 4 functionals span 0.19 eV (12% of r²SCAN+rVV10's value), and agree on the sign.", "binding_energy": "The 4 functionals span 0.73 eV (25% of r²SCAN+rVV10's value), and agree on the sign.", "top_over_the_free_atom": "The 4 functionals span 0.91 eV (66% of r²SCAN+rVV10's value), and agree on the sign."}, "rates": {"about": "log₁₀ of the passages a second of an atom at the upper landing, by Arrhenius's law with an assumed, and not calculated, attempt frequency of 10¹³ per second. It leaves out getting away on the far side, and the atom's leaving by easier ways.", "at_100_C": {"r²SCAN+rVV10": -8.5, "HSE06+rVV10": -8.1, "rev-vdW-DF2": -5.9, "RPBE": -8.3, "spread_in_decades": 2.6}, "at_400_C": {"r²SCAN+rVV10": 1.1, "HSE06+rVV10": 1.3, "rev-vdW-DF2": 2.5, "RPBE": 1.2, "spread_in_decades": 1.4}}, "landing_from_above": {"height_A": 2.48, "nearest_neighbours_A": {"S": [2.78, 2.79], "Ti": [3.06]}, "guest_hirshfeld_moment_muB": 0.03, "guest_bader_charge_e": 0.51, "largest_move_of_a_sheet_atom_A": 0.31, "cell_moment_muB": {"r²SCAN+rVV10": 4.0, "HSE06+rVV10": 4.0, "rev-vdW-DF2": 3.2, "RPBE": 3.71}, "work_function_of_the_upper_face_eV": 5.24}, "top_of_the_path": {"height_A": -0.81, "nearest_neighbours_A": {"S": [2.77], "Ti": [2.85, 3.07, 3.12]}, "guest_hirshfeld_moment_muB": 0.01, "guest_bader_charge_e": 0.45, "sheet_bonds_opened": ["S–Ti from 2.30 to 4.36 Å"], "sheet_bonds_made": ["S–Ti from 3.79 to 2.33 Å"], "largest_move_of_a_sheet_atom_A": 2.05, "cell_moment_muB": {"r²SCAN+rVV10": 4.0, "HSE06+rVV10": 2.0, "rev-vdW-DF2": 2.01, "RPBE": 2.55}, "about_the_moments": "On so coarse a k-mesh a hybrid can give a sheet with little or no gap a false moment.", "work_function_of_the_upper_face_eV": 5.53, "energy_of_bending_the_sheet_alone_eV": 1.86}, "path": {"about": "From above to below, in r²SCAN+rVV10, without the finer mesh. Energies count from the landing from above, and the images' include the smearing's entropy.", "steps": [{"minimum_eV": 0.0, "height_A": 2.48, "nearest_neighbours_A": {"S": [2.78, 2.79], "Ti": [3.06]}}, {"hop": "climbed", "top_eV": 0.12, "images_height_A": [2.48, 2.43, 2.37, 2.36, 2.39], "images_eV": [0.0, 0.05, 0.12, 0.1, 0.06], "images_cell_moment_muB": [4.0, 4.0, 4.0, 4.0, 4.0]}, {"minimum_eV": 0.06, "height_A": 2.39, "nearest_neighbours_A": {"S": [2.79, 2.81], "Ti": [3.22, 3.23]}}, {"hop": "climbed", "top_eV": 1.6, "images_height_A": [2.39, 2.24, 1.8, -0.81, -1.59, -1.97, -2.06, -2.47, -2.39], "images_eV": [0.06, 0.6, 1.26, 1.6, 1.53, 0.63, 0.19, 0.09, 0.06], "images_cell_moment_muB": [4.0, 4.0, 4.0, 4.0, 4.0, 4.0, 4.0, 4.0, 4.0]}, {"minimum_eV": 0.06, "height_A": -2.39, "nearest_neighbours_A": {"S": [2.79, 2.81], "Ti": [3.22, 3.23]}}, {"hop": "a copy of another by symmetry", "top_eV": 0.12, "images_height_A": [-2.39, -2.36, -2.37, -2.43, -2.48], "images_eV": [0.06, 0.1, 0.12, 0.05, 0.0], "images_cell_moment_muB": [4.0, 4.0, 4.0, 4.0, 4.0]}, {"minimum_eV": 0.0, "height_A": -2.48, "nearest_neighbours_A": {"S": [2.78, 2.79], "Ti": [3.06]}}], "crosses_this_far_from_the_axis_A": 1.0, "higher_paths_tops_eV": [2.37]}, "structures": {"about": "Cartesian positions in Å, from r²SCAN+rVV10, of the guest and of 24 of the sheet's atoms about its way.", "cell": [[13.645, 0.0, 0.0], [-6.822, 11.817, 0.0], [0.0, 0.0, 17.0]], "empty": ["Ti -1.10 1.92 0.00", "S -0.89 3.58 1.48", "S -2.65 2.56 -1.48", "Ti 2.64 -4.57 0.00", "Ti 1.10 -1.92 0.00", "S 2.65 -2.56 1.48", "S 0.89 -3.58 -1.48", "Ti 2.85 1.65 -0.14", "S 4.23 0.52 1.38", "S 2.38 -0.47 -1.25", "Ti 0.89 4.48 -0.01", "S 2.57 3.41 1.38", "S 0.79 2.30 -1.25", "Ti 4.32 -1.47 -0.01", "S 4.27 -3.44 -1.43", "S -4.38 -2.52 1.50", "Ti -4.32 1.47 0.01", "S -2.38 0.47 1.25", "S -4.23 -0.52 -1.38", "Ti -0.89 -4.48 0.01", "S 0.85 -5.42 1.43", "Ti -2.85 -1.65 0.14", "S -0.79 -2.30 1.25", "S -2.57 -3.41 -1.38"], "landing_from_above": ["Pb 1.60 0.90 2.36", "Ti -0.98 1.85 -0.01", "S -0.82 3.51 1.48", "S -2.62 2.52 -1.41", "Ti 2.61 -4.55 0.05", "Ti 1.11 -1.77 -0.02", "S 2.63 -2.46 1.47", "S 0.88 -3.54 -1.42", "Ti 2.70 1.57 -0.41", "S 4.14 0.52 1.31", "S 2.47 -0.54 -1.47", "Ti 0.87 4.52 -0.07", "S 2.52 3.33 1.31", "S 0.76 2.40 -1.46", "Ti 4.34 -1.50 -0.08", "S 4.26 -3.49 -1.42", "S -4.39 -2.53 1.54", "Ti -4.29 1.46 0.06", "S -2.36 0.46 1.27", "S -4.22 -0.52 -1.34", "Ti -0.87 -4.44 0.05", "S 0.84 -5.41 1.49", "Ti -2.85 -1.65 0.19", "S -0.78 -2.27 1.27", "S -2.56 -3.40 -1.34"], "top_of_the_path": ["Pb -0.14 -0.97 -0.82", "Ti -1.20 1.75 0.26", "S -0.89 3.55 1.61", "S -2.66 2.45 -1.25", "Ti 2.45 -4.58 -0.06", "Ti 2.24 -2.29 -1.66", "S 2.32 -2.22 0.67", "S 0.71 -3.97 -1.76", "Ti 2.89 1.66 -0.29", "S 4.15 0.50 1.28", "S 3.00 -0.15 -1.94", "Ti 0.82 4.45 0.06", "S 2.55 3.34 1.36", "S 0.69 2.14 -1.12", "Ti 4.42 -1.32 -0.22", "S 4.25 -3.48 -1.63", "S -4.47 -2.57 1.66", "Ti -4.37 1.48 0.29", "S -2.56 0.50 1.68", "S -4.17 -0.48 -1.14", "Ti -0.97 -4.40 0.09", "S 0.83 -5.31 1.45", "Ti -2.85 -1.57 0.49", "S -0.84 -2.44 1.42", "S -2.58 -3.26 -1.26"]}, "run_times": ["relaxation with r²SCAN+rVV10 in our DFT code (3 atoms): 6 s on 8 vCPUs (AMD EPYC).", "starting structures, relaxed by the learned potential PET-MAD-S 1.6 (46 atoms): 52 s on 4 vCPUs (AMD EPYC).", "r²SCAN+rVV10 relaxations in our DFT code, with searches for lower electronic states, 22 runs (46 to 47 atoms): 158 to 786 s each on 16 vCPUs (AMD EPYC, Intel Xeon).", "a search for resting places and paths, by the learned potential PET-MAD-S 1.6 (47 atoms): 212 s on 8 vCPUs (AMD EPYC).", "r²SCAN+rVV10 climbing elastic band in our DFT code, with a search for lower electronic states at its top, 3 runs (47 atoms): 709 to 1,207 s each on 16 vCPUs (AMD EPYC, AMD EPYC 9755).", "single points in our DFT code, with searches for lower electronic states, by r²SCAN+rVV10, rev-vdW-DF2, RPBE, 5 runs (1 to 47 atoms): 155 to 2,050 s each on 16 vCPUs (AMD EPYC, AMD EPYC 9755, Intel Xeon).", "HSE06+rVV10 single point in our DFT code, started from r²SCAN+rVV10's, with searches for lower electronic states, 3 runs (1 to 47 atoms): 32 to 63 s each on one H100.", "single points in our DFT code, with searches for lower electronic states, by r²SCAN+rVV10 (46 atoms): 143 s on 16 vCPUs (Intel Xeon).", "HSE06+rVV10 single point in our DFT code, started from r²SCAN+rVV10's, with searches for lower electronic states (46 atoms): 56 s on one H200.", "r²SCAN+rVV10 relaxation of the solid metal in our DFT code (1 atoms): 24 s on 8 vCPUs (Intel Xeon)."]}